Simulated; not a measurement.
{"formula": "RhSbAs", "space_group": "P2_1/c", "property": "point defect", "of": {"defect": "N on As's site"}, "method": {"name": "HSE06 supercell at one k-point, with the atoms held where r²SCAN left them after a search in PBEsol, and corrected for its size", "program": "VASP 6.6.1, with our DFT code for the band gap and the permittivities, and pydefect 0.10.1 for the correction"}, "notes": ["Charges from +2 to −2 were calculated, in a supercell of 72 atoms whose images lie 11.7 Å apart. There, at one mean-value k-point, away from Γ, VASP relaxed 15 defect structures with PBEsol, and then, with r²SCAN, the best at each charge that the defect held. A relaxation stops, often at its first step in the second functional, once it is predicted to gain under 4 meV more in the first or 8 meV in the second, and that gain is counted. One that runs out of steps may have up to 50 meV left. The size correction (after Kumagai and Oba) uses a static permittivity of 29 to 31 by axis, from our DFT code's perturbation theory with r²SCAN. That functional gives this crystal a direct gap of only 0.50 eV, so the permittivity is a rough one, from a coarse k-mesh that avoids the points of high symmetry.", "An electron that might trap itself beside it wasn't sought. Only the nearest neighbours are listed, so longer bonds may be left out."], "caution": "The crystal's structure or ground state is in some doubt; see the notes after the results.", "values": {"host_band_gap_eV": 0.59, "stable_charges": [0], "transition_levels": []}, "structure": {"cell": {"a": 6.384, "b": 6.352, "c": 6.433, "beta": 114.83}, "sites": [["Rh", "4e", 0.2152, 0.008, 0.2062], ["Sb", "4e", 0.3445, 0.6285, 0.134], ["As", "4e", 0.1524, 0.1368, 0.8252]], "relaxed_in": "r²SCAN", "starting_structure": "a calculated one from the Materials Project"}, "ground_state": {"method": "r²SCAN", "program": "our DFT code", "energy_above_hull_meV_per_atom": 0, "magnetic_order": "none"}, "notes_on_the_results": {"notes": ["VASP then ran HSE06 on one of the defect's structures and on the perfect cell, with the atoms held. Those are the states that were stable in r²SCAN or might become so, and the hybrid hasn't tested any other charge. The valence-band top is the perfect cell's highest level, moved by r²SCAN's step from its k-point to the true top, and the gap of 0.6 eV is HSE06's by our DFT code. These values leave out spin–orbit coupling, which narrows the ground state's gap by 0.03 eV.", "The defect is neutral at every Fermi level, with no level found in the gap. No positive state was found to be stable in the gap. No negative state was found to be stable in the gap.", "Counting from the valence-band top, the study from r²SCAN's energies, in the same gap, has no level in the gap.", "At a charge of 0, it has 3 Rh at 2.15 to 2.64 Å and 1 Sb at 2.24 Å, where As had 3 Rh at 2.46 Å and 1 Sb at 2.67 Å.", "The remaining notes are on the crystal's structure and ground state.", "In r²SCAN, a gap as narrow as this crystal's is often half the real one, or less."], "on_the_method": {"known_error": "This sort of defect wasn't checked systematically, but donors' levels deeper than 0.1 eV were 0.3 eV from measured ones on average, and anion vacancies' 0.5 eV."}}, "run_times": {"this_property": ["Our DFT code, r²SCAN single point (12 atoms, 40 k-points): 6 s on 4 vCPUs (AMD EPYC 9R45).", "Our DFT code, HSE06 single point with band energies (12 atoms, 72 k-points, bands at 8 k-points): 3.7 min on 16 vCPUs (AMD EPYC).", "Our DFT code, r²SCAN single point with band energies (12 atoms, 90 k-points, bands at 4 k-points): 15 s on 4 vCPUs (AMD EPYC).", "Our DFT code, r²SCAN DFPT permittivity and Born charges with their ground state (12 atoms, 36 k-points): 2.7 min on 16 vCPUs (AMD EPYC).", "Our DFT code, r²SCAN DFPT Γ-point phonons with their ground state (12 atoms, 36 k-points): 12 min on 16 vCPUs (AMD EPYC).", "pydefect, finite-size charge corrections, 12 runs: 2 to 3 s each on 4 vCPUs (AMD EPYC), summing to 26 s.", "Its runs, timed or not, include those on the perfect crystal, and the semilocal search for the defect's structures."]}}